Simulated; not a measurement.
{"formula": "Ti3IrN", "space_group": "Imma", "property": "optical response and colour of a metal", "method": {"name": "r²SCAN", "program": "dft", "known_error": "In our tests on 21 metals, its reflectance near 633 nm missed the measured one by 4 percentage points in the median, but by 19 to 28 in copper, TiN and AuAl₂, and in an earlier test by 38 in VN."}, "notes": ["The spectrum is that of independent particles, without local fields or spin–orbit coupling. The free electrons' damping isn't calculated, but taken as 0.1 eV. The transitions between bands are smeared by 0.1 eV, and their lifetimes, which would smooth peaks and dips, are left out.", "A reflectance is a flat surface's at normal incidence, and the colour is that of its mirror reflection in daylight. They and ε are means over polarisations. The film is free-standing and has that mean ε, and the sunlight is AM1.5G. The sphere is far smaller than the wavelength, and a value for a range is a mean over photon energy. The dip is the lowest clear local minimum from 390 to 750 nm, and its place is only rough.", "The lowest plasmon is taken as the first energy at which ε₁ rises through zero with an ε₂ under 2, or under 5 if that zero is sharp. The strongest peak of energy loss can lie far higher. Over 8 eV ε₁ often grazes zero, so the plasmon can be many eV wide, and another zero could have counted. Its energy hasn't been tested against measurement."], "values": {"unscreened_plasma_energy_of_free_electrons_eV": 3.14, "least_unscreened_plasma_energy_over_polarisations_eV": 2.82, "polarisation_of_plasmon_and_onset": "along c", "lowest_plasmon_eV": 12.93, "interband_onset_eV": null, "reflectance_percent": {"450 nm": 43, "550 nm": 44, "633 nm": 49, "650 nm": 50}, "permittivity_at_633_nm": {"ε1": 2.4, "ε2": 17}, "dip_in_reflectance": {"wavelength_nm": 510, "reflectance_percent": 40}, "interband_ε2": {"0.5 eV": 41, "0.75 eV": 38, "1 eV": 35, "1.25 eV": 33, "1.5 eV": 30, "2 eV": 16, "3 eV": 17, "5 eV": 9.8}, "colour_CIELAB": {"L*": 73, "a*": 5, "b*": 2, "C*": 5}, "sunlight_absorbed_by_an_opaque_piece_percent": 47, "daylight_through_a_10_nm_film_percent": 31, "width_of_hyperbolic_range_eV": 0.0, "absorption_of_a_small_sphere_in_water_um2_per_um3": {"400 to 700 nm": 12, "700 to 1350 nm": 4.5}, "mean_interband_ε2_from_800_to_2500_nm": 35}, "structure": {"cell": {"a": 5.773, "b": 8.095, "c": 5.809}, "sites": [["Ti", "4e", 0, 0.25, 0.0791], ["Ti", "8g", 0.25, 0.5452, 0.25], ["Ir", "4e", 0, 0.25, 0.5066], ["N", "4a", 0, 0, 0]], "relaxed_in": "r²SCAN", "starting_structure": "a calculated one from the Alexandria database"}, "ground_state": {"method": "r²SCAN", "program": "dft", "energy_above_hull_meV_per_atom": 0, "magnetic_order": "none"}, "notes_on_the_results": {"notes": ["The free electrons' plasma energy is 3.14 eV (2.8 along a, 3.2 along b and 3.4 along c). The plasmon is given for light polarised along c, where the crystal conducts best. That polarisation's ε₁ first rises through zero at 0.43 eV, but with an ε₂ of 56 that is too damped to count as a plasmon. The lowest zero that is sharp, or has little loss, is the plasmon at 12.93 eV.", "Up to 8 eV, the mean ε₂ of the transitions between bands has a local peak of 21 at 3.4 eV. For light polarised along c, the ε₂ of the transitions between bands is already over 1 at 0.3 eV, the lowest energy that is looked at, so no onset is given. A clear window, in which it stays under 1 just above the plasmon, is looked for only where the plasmon lies under 5 eV.", "At 633 nm, depending on the polarisation, it reflects 52% along a, 45% along b and 49% along c, a contrast of 6 points by the unrounded values.", "Between 0.5 and 5 eV, a small sphere of it in water absorbs with its most prominent peak at 2.32 eV, where its cross-section for each volume is 15 μm² per μm³ and ε is 0.88 + 11i for the polarisation that absorbs most. By 5 eV that cross-section has risen further, to 52. The sphere's plasmon needs ε₁ near −3.5 and a small ε₂.", "From 1.43 eV to 1.96 eV, ε₁ is negative for one polarisation and positive for another, and that is the widest of several such stretches. But to count as hyperbolic it has to be larger in size than ε₂ in both, and no such range is 0.05 eV wide. Within that stretch it comes nearest at 1.57 eV, where ε is 0.53 + 28i along a, 7.5 + 23i along b and −11 + 34i along c."]}, "run_times": {"this_property": ["r²SCAN single point with independent-particle optics (10 atoms, 432 k-points, 142 bands, k·p interpolation between the k-points): 2.0 min on 4 vCPUs (AMD EPYC)."]}}